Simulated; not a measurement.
{"formula": "Sr2Bi2O2Se3", "space_group": "C2/m", "property": "Seebeck coefficient against doping and temperature", "of": {"carriers": "electrons"}, "method": {"name": "Boltzmann equation at a constant relaxation time, on r²SCAN's bands with spin–orbit coupling", "program": "The DFT code and BoltzTraP2 26.3.1", "known_error": "In our only tests with gaps over 1 eV in r²SCAN, on three oxides and TiCoSb, whose gaps reach 2.2 eV, it fell short of all 14 measured coefficients, typically by a third. Our checks add no k-points between the lines that a note describes, so a value can occasionally be off by several times what they show, above all where many bands cross near an edge, as in a supercell."}, "notes": ["Each mass is that of one parabolic band with as many electrons and the same conductivity or Seebeck coefficient. Those are of the electrons alone, and count the undoped crystal's own among them.", "While one sign of carrier conducts, the coefficient depends on how the relaxation time changes with energy, and not on its length. The second set of values has scattering in proportion to the density of states, which in doped crystals missed measurements by more, nearly always falling short, and sometimes had the wrong sign.", "The highest power factor is sought among the dopings of 10¹⁷ to 10²¹ per cm³ that give the coefficient the carriers' own sign, and leave the Fermi level within 0.5 eV of the gap.", "Doping only moves the Fermi level in the static crystal's bands, which is crude at 10²¹ per cm³. Phonon drag and polarons are left out, and whether the crystal can be so doped or so heated isn't calculated.", "The remaining notes are on the crystal's structure and ground state.", "Without spin–orbit coupling, the gap in r²SCAN of a compound of Pb, Bi or Po can be far wider than the real one, as it is in PbTe and Bi₂Te₃.", "With spin–orbit coupling a gap in r²SCAN is usually too narrow, so it needn't be nearer the real one than the gap without."], "caution": "Some of these results are doubtful; see the notes after them.", "structure": {"cell": {"a": 13.566, "b": 4.101, "c": 9.581, "beta": 123.17}, "sites": [["Sr", "4i", 0.1069, 0, 0.3977], ["Bi", "4i", 0.3086, 0, 0.8624], ["O", "4i", 0.3126, 0, 0.6479], ["Se", "2a", 0, 0, 0], ["Se", "4i", 0.3714, 0, 0.2858]], "relaxed_in": "r²SCAN", "starting_structure": "a measured one from the Crystallography Open Database"}, "values": {"net_doping_per_cm3": [1e+18, 1e+19, 1e+20, 1e+21], "seebeck_coefficient_microvolt_per_K": {"300 K": [-558, -361, -170, -28], "600 K": [-631, -433, -237, -68], "900 K": [-579, -475, -280, -102]}, "seebeck_coefficient_with_scattering_by_density_of_states_microvolt_per_K": {"300 K": [-509, -314, -134, -35], "600 K": [-597, -400, -207, -44], "900 K": [-419, -441, -248, -63]}, "seebeck_coefficient_by_axis_microvolt_per_K": {"best conducting": {"300 K": [-564, -367, -176, -28], "600 K": [-637, -439, -242, -61], "900 K": [-633, -476, -279, -91]}, "second": {"300 K": [-530, -332, -134, null], "600 K": [-589, -391, -194, null], "900 K": [-285, -469, -284, -190]}, "third": {"300 K": [null, null, null, null], "600 K": [null, null, null, null], "900 K": [null, null, null, null]}}, "conductivity_over_relaxation_time_1e18_per_ohm_m_s": {"300 K": [0.054, 0.54, 5.1, 33], "600 K": [0.045, 0.45, 4.3, 31], "900 K": [0.042, 0.38, 3.7, 29]}, "conductivity_over_relaxation_time_by_axis_1e18_per_ohm_m_s": {"best conducting": {"300 K": [0.13, 1.3, 13, 94], "600 K": [0.12, 1.2, 11, 87], "900 K": [0.11, 1.0, 9.9, 77]}, "second": {"300 K": [0.026, 0.26, 2.3, null], "600 K": [0.016, 0.16, 1.4, null], "900 K": [0.017, 0.12, 1.1, 9.1]}, "third": {"300 K": [null, null, null, null], "600 K": [null, null, null, null], "900 K": [null, null, null, null]}}, "undoped_seebeck_coefficient_microvolt_per_K": {"600 K": 136, "900 K": 128}, "undoped_seebeck_coefficient_with_scattering_by_density_of_states_microvolt_per_K": {"600 K": 631, "900 K": 386}, "undoped_seebeck_coefficient_by_axis_microvolt_per_K": {"best conducting": {"600 K": -372, "900 K": -223}, "second": {"600 K": 754, "900 K": 576}, "third": {"600 K": 939, "900 K": 683}}, "undoped_conductivity_over_relaxation_time_1e18_per_ohm_m_s": {"600 K": 0.0004, "900 K": 0.02}, "undoped_conductivity_over_relaxation_time_by_axis_1e18_per_ohm_m_s": {"best conducting": {"600 K": 0.00067, "900 K": 0.035}, "second": {"600 K": 0.00046, "900 K": 0.023}, "third": {"600 K": 7e-05, "900 K": 0.0037}}, "undoped_carriers_of_each_sign_per_cm3": {"600 K": 3700000000000000.0, "900 K": 2.1e+17}, "fermi_level_above_the_conduction_band_bottom_eV": {"300 K": [-0.1, -0.04, 0.03, 0.2], "600 K": [-0.26, -0.14, -0.02, 0.2], "900 K": [-0.44, -0.26, -0.08, 0.18]}, "conductivity_mass_in_electron_masses": {"300 K": [0.52, 0.53, 0.55, 0.86], "600 K": [0.63, 0.63, 0.65, 0.9], "900 K": [0.74, 0.74, 0.76, 0.97]}, "seebeck_mass_in_electron_masses": {"300 K": [1.7, 1.6, 1.6, 0.92], "600 K": [1.5, 1.5, 1.4, 1.2], "900 K": [1.4, 1.4, 1.3, 1.2]}, "highest_power_factor_over_relaxation_time_1e10_W_per_m_K2_s": {"300 K": 15, "600 K": 27, "900 K": 38}, "doping_at_that_power_factor_per_cm3": {"300 K": 1e+20, "600 K": 2e+20, "900 K": 4e+20}, "seebeck_coefficient_at_that_power_factor_microvolt_per_K": {"300 K": -164, "600 K": -174, "900 K": -176}, "gap_of_these_bands_eV": 1.03}, "ground_state": {"method": "r²SCAN", "program": "dft", "energy_above_hull_meV_per_atom": 0, "magnetic_order": "none"}, "notes_on_the_results": {"notes": ["The undoped crystal's own electrons and holes change the coefficient by 10 μV/K or more up to 10¹⁸ per cm³ at 900 K, and the second set's often at heavier doping and lower temperature too. Those values hang on the gap, and on giving electrons and holes the same relaxation time. r²SCAN usually makes a gap too narrow. HSE06 gives these bands a gap of 1.24 eV.", "The bands have a gap of 1.03 eV, against a gap of 1.48 eV without spin–orbit coupling.", "Within 0.3 eV of their bottom, the conduction bands have minima at Γ (one valley) and at a point near k = (1, 0.35, 0) (2 valleys, 0.27 eV higher). Here k is in the reciprocal axes of the conventional cell. Valleys with a barrier of under 15 meV between them count as one. Where two bands cross, the interpolation can make the crossing look like a valley.", "The sums count the calculated bands' states within 1.2 eV of the band edges, with BoltzTraP2's limit on the Fermi function's argument (fd._FD_XMAX) set to 60. For the second set, our script finds the mean squared velocity at each energy in bins of 0.005 meV, on up to eight randomly shifted k-meshes.", "BoltzTraP2 interpolated the bands from 4,668 k-points that symmetry leaves distinct, and misses further points near the edges by about 1 meV. The crystal's lattice planes lie up to 8.0 Å apart, so each k-point near a band edge was put on a line of 16 across the zone, at right angles to those planes. As a check, the sums were repeated with lines of half as many, and with a Fourier series that is smoother from one line to the next, each time with other random shifts. That changes the given tables of Seebeck coefficients and conductivities by 5% or less, with a coefficient's size taken as at least 86 μV/K and at most 500. Any that it changes by over 5%, or doesn't give, is null, as is an axis's coefficient wherever its conductivity is. So is any mass or power factor that rests on one, or itself changes by over 10%, or whose best doping isn't settled.", "The undoped values hang on the gap, and the coefficient above all on the assumption that electrons and holes have the same relaxation time. At 600 K they hold only for a perfect crystal, since a real one's defects can outnumber so few carriers. At 300 K so few carriers cross the gap that they aren't given.", "The values without an axis are for grains of all orientations side by side. In so low a symmetry the axes are the conductivity's principal ones, which are found anew at each doping and temperature. It can conduct under 5% as well along the second and along the third as it does at best, so the coefficient there is of little use, and a few carriers of the other sign can set it.", "The remaining notes are on the crystal's structure and ground state.", "The crystal's relaxation began in space group P2_1/c with 18 atoms in the primitive cell, and ended within 0.03 Å of the higher symmetry of space group C2/m."]}, "run_times": {"this_property": ["r²SCAN+SOC single point with band energies, 3 runs (9 atoms, 48 k-points): from 16 s (bands at 58 k-points) to 52 s (bands at 258 k-points) on 16 vCPUs (AMD EPYC), summing to 1.8 min.", "r²SCAN+SOC single point with band energies, 17 runs (9 atoms, 48 k-points): from 74 s to 7.2 min (both of those: bands at 245 k-points) on 16 vCPUs (Intel Xeon), summing to 41 min.", "BoltzTraP2, band interpolation and Boltzmann transport (9 atoms, 5 bands, 4,668 irreducible k-points): 2.6 min on 16 vCPUs (AMD EPYC).", "BoltzTraP2, band interpolation and Boltzmann transport, 2 runs (9 atoms, 5 bands): 39 s (2,340 irreducible k-points) and 2.5 min (4,668 irreducible k-points) on 4 vCPUs.", "BoltzTraP2, band interpolation and search for valleys (9 atoms, 5 bands, 504 irreducible k-points): 3 s on 4 vCPUs (Intel Xeon).", "Together these used 12 vCPU-hours."]}}